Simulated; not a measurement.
{"formula": "Ti11Rh4Pd9", "space_group": "Cmmm", "property": "orbital make-up of the electronic states", "method": {"name": "r²SCAN, with Löwdin's projections of the states", "program": "our DFT code", "known_error": "In our tests on 61 crystals, our DFT code and VASP agreed within 0.05 eV on a centre and 1 point on a share nine times in ten, but another choice of orbitals often changes a share by 10 to 60% of itself, and typically moves a centre by 0.1 eV, or by 0.3 for an early metal's d and 0.7 for a metal's p."}, "notes": ["Our DFT code projects the states on free atoms' orbitals, made orthogonal by Löwdin's method, and our own script averages over energy, so counts and shares are approximate.", "A shell's centre is the mean energy of the middle 80% of its filled states, over all its element's atoms, and its marks are the means around their 10% and 90% points. Its count includes its share of the bonds, so a formally empty shell has one too.", "Energies are from the Fermi level, and states are counted down to −12 eV, or −17 for Ti 3d. A shell may have gaps between its marks, so its centre is a mean and needn't be a level. Weight in a distant band can pull a mark far out, and the centre too.", "Densities of states are of both spins, and are converged to about 5%, except beside narrow peaks and in dips. Those at the Fermi level are averaged over about 0.1 eV, so beside a steep edge they take in its tail.", "The rest of the states lies in shells that aren't named, such as most elements' outer s, or in no orbital, as between the atoms. Most metals' empty p shells aren't projected on, so their neighbours' counts and shares take in part of that weight.", "The remaining notes are on the crystal's structure and ground state.", "r²SCAN can give a metal moments that are too large, or that the real one lacks, and can choose the wrong order."], "structure": {"cell": {"a": 12.418, "b": 20.277, "c": 2.935}, "sites": [["Ti", "2a", 0, 0, 0], ["Ti", "4g", 0.2827, 0, 0], ["Ti", "4i", 0, 0.1718, 0], ["Ti", "4i", 0, 0.3709, 0], ["Ti", "8p", 0.2257, 0.1742, 0], ["Rh", "8q", 0.1611, 0.4026, 0.5], ["Pd", "2c", 0.5, 0, 0.5], ["Pd", "8q", 0.1129, 0.2672, 0.5], ["Pd", "8q", 0.119, 0.0754, 0.5]], "relaxed_in": "r²SCAN", "starting_structure": "a calculated one from the Alexandria database"}, "values": {"filled_shells": {"Ti 3d": {"electrons_per_atom": 2.8, "centre_eV": -2.14, "lower_mark_eV": -4.8, "upper_mark_eV": -0.3}, "Rh 4d": {"electrons_per_atom": 8.3, "centre_eV": -3.35, "lower_mark_eV": -4.9, "upper_mark_eV": -1.8}, "Pd 4d": {"electrons_per_atom": 9.2, "centre_eV": -3.69, "lower_mark_eV": -5.0, "upper_mark_eV": -2.0}}, "states_at_the_fermi_level_per_eV_per_atom": 0.63, "mean_states_per_eV_per_atom_in_ranges_from_the_fermi_level": {"−1.5 to 0 eV": 0.68, "−0.3 to 0 eV": 0.74, "0 to 0.3 eV": 0.69, "0 to 1.5 eV": 1.08}, "shares_at_the_fermi_level_percent": {"Ti 3d": 67, "Pd 4d": 12, "Rh 4d": 5, "the rest": 16}, "states_at_the_fermi_level_per_eV_per_atom_of_its_element": {"Ti 3d": 0.92, "Rh 4d": 0.19, "Pd 4d": 0.21}}, "ground_state": {"method": "r²SCAN", "program": "our DFT code", "energy_above_hull_meV_per_atom": 42, "magnetic_order": "antiferromagnetic"}, "notes_on_the_results": {"notes": ["Within 1.5 eV of the Fermi level the density of states, per eV and atom and averaged over about 0.1 eV, is highest (1.33) at +0.70 eV. Within 1.5 eV of the Fermi level it is lowest (0.50) at −1.35 eV."]}, "run_times": {"this_property": ["Our DFT code, r²SCAN single point with density of states (24 atoms, 192 k-points, 1,078-point k-mesh for the density of states, spin-polarised): 16 min on 16 vCPUs (Intel Xeon)."]}}